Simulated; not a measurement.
{"what": "The passage of one Pd atom through monolayer h-BN with a four-atom hole (one N and its three neighbours).", "series": ["Metals through monolayer h-BN with a four-atom hole (one N and its three neighbours) (the metal changes)", "Pd through openings in monolayer h-BN (the opening changes)"], "method": "Plane-wave PAW DFT in our DFT code, with a smooth cutoff about 510 eV, Gaussian smearing of 0.01 eV, a dipole correction and a search for lower electronic states at each minimum and top. Structures, and every value that names no other method, are from r²SCAN+rVV10 on Γ alone, at its own lattice constant. The values of HSE06+rVV10, rev-vdW-DF2, RPBE are single points at those structures, and not their own minima or saddles. HSE06's rVV10 has our DFT code's own fitted damping. RPBE has no dispersion. The periodic cell is neutral, with one guest, and the sheet free-standing, with no substrate, metal film or field. Energies are static, with no zero-point or thermal terms, and with collinear spin and no spin–orbit coupling.", "search": "The learned potential PET-MAD-S 1.6 proposed the structures: it dropped the atom on up to ten spots of each face (or of one, where they're alike) and put it at 16 random places in the sheet, all within 3.1 Å of the defect's middle, and relaxed 1 way through, of which 1 had its minima relaxed in DFT. The minima and tops given here were then relaxed in r²SCAN+rVV10, with every atom free and the cell fixed, the tops by a climbing elastic band. The atom was also dropped into the widest channel, and straight over the potential's best landing, in r²SCAN+rVV10 itself. The path is the lowest over all those hops, which may be joined through copies by symmetry. Hops that looked far lower than the highest weren't climbed. No path was tried on which the atom stays behind in place of one of the sheet's, so a lower route may exist.", "lab_check": "The barriers are unchecked, as we found no measured one for a metal's passage through a known opening. Against related measurements, mostly on supported sheets or bulk crystals, r²SCAN+rVV10 missed two of our marks. Taking a top under the free atom's energy plus 0.3 eV as passable, it gave 4 of 5 reported outcomes (3 of them inferred with DFT's help), but not the only one that was blocked, Au at bilayer silica. For K on graphene it gave a binding 46% (0.46 eV) stronger, and a height just over 7% lower, than those on graphite, against marks of 25% and 7%. It met our marks on 6 bond lengths in graphene's holes (1.2% off on average; 4 are EXAFS fits of N-doped carbon powders) and on adatoms' sites and magnetism (5 of 6 right, but not Co's site).", "known_errors": "The search can miss a lower path or minimum. A second one, with other random starts and twice the effort, moved 5 of 58 random cases' barriers by over 0.1 eV: one down by 0.4 eV (53%), and four up by 8 to 14%. Another learned potential led DFT to a barrier over 0.1 eV lower in 2 of 27 (by 4 to 5%), and to such a deeper minimum in 1 of 28 (by 7% of its binding). Cells about twice as large moved 10 barriers by 0.05 eV on average (1.5% of their mean, but 45% of the smallest), and their binding energies by up to 7%, though the cases that depend most on the k-mesh weren't among them. In 4 cases VASP, on the same structures, differed by up to 0.02 eV in the barrier (at most 8%) and up to 0.13 eV in the binding energy (29% of that one).", "definitions": "A minimum counts if the guest has pulled none of the sheet's atoms from its place and lies within 3.9 Å of the defect's axis, or else only where no other was found. A landing is the lowest such one that an atom dropped from that side relaxed into, which can lie within the sheet, or at which the proposed paths stopped at over 0.5 Å from the middle on that side, if the way from there has the same top. A barrier is the path's top over that landing, so it leaves out the energy to get away again afterwards. The binding energy is the free atom's and the empty sheet's, less that of the deepest minimum that counts, which needn't lie on the path. A height is over the sheet's middle plane, as that lies about the atom. The solid metal is fcc Pd.", "doubts": ["Some of these results are doubtful; see the notes after them."], "empty_sheet": {"cell": "B33N35", "unstrained_lattice_constant_A": 2.499, "faces_are_alike": true, "widest_straight_channel_radius_to_the_nuclei_A": 2.3, "buckling_A": 0.0, "cell_moment_muB": {"r²SCAN+rVV10": 0.0, "HSE06+rVV10": 0.0, "rev-vdW-DF2": 0.0, "RPBE": 0.0}, "highest_filled_and_lowest_empty_level_from_the_upper_vacuum_eV": {"r²SCAN+rVV10": [-5.93, -3.62], "HSE06+rVV10": [-6.51, -3.04]}, "about": "This is the lowest form that was found from starts near the plain cut. One whose atoms have hopped to other sites could be lower.", "largest_move_as_the_opening_relaxed_A": 0.48}, "free_atom_moment_muB": {"r²SCAN+rVV10": 0.0, "HSE06+rVV10": 0.0, "rev-vdW-DF2": 0.0, "RPBE": 0.0}, "outcome": "In r²SCAN+rVV10 the cell's moment is 2 μB at the upper landing and 0 at the top, so the barrier assumes that the spin changes freely on the way. In r²SCAN+rVV10 the opening holds the atom 5.0 eV more tightly than the perfect sheet does, so getting away costs more than passing.", "energies": {"barrier_from_above_eV": {"r²SCAN+rVV10": 0.01, "HSE06+rVV10": 0.04, "rev-vdW-DF2": 0.03, "RPBE": 0.06}, "binding_energy_eV": {"r²SCAN+rVV10": 6.3, "HSE06+rVV10": 5.49, "rev-vdW-DF2": 4.92, "RPBE": 3.76}, "top_over_the_free_atom_eV": {"r²SCAN+rVV10": -6.29, "HSE06+rVV10": -5.45, "rev-vdW-DF2": -4.89, "RPBE": -3.7}, "deepest_minimum_over_the_solid_metal_eV": {"r²SCAN+rVV10": -1.86}, "top_over_the_solid_metal_eV": {"r²SCAN+rVV10": -1.85}, "deepest_minimum_over_an_adatom_on_the_perfect_sheet_eV": {"r²SCAN+rVV10": -5.01, "HSE06+rVV10": -4.5, "rev-vdW-DF2": -3.81, "RPBE": -3.28}, "top_over_an_adatom_on_the_perfect_sheet_eV": {"r²SCAN+rVV10": -5.0, "HSE06+rVV10": -4.46, "rev-vdW-DF2": -3.78, "RPBE": -3.22}}, "agreement": {"barrier_from_above": "The 4 functionals span 0.05 eV, and agree on the sign.", "binding_energy": "The 4 functionals span 2.54 eV (40% of r²SCAN+rVV10's value), and agree on the sign.", "top_over_the_free_atom": "The 4 functionals span 2.59 eV (41% of r²SCAN+rVV10's value), and agree on the sign."}, "landing_from_above": {"height_A": 0.02, "nearest_neighbours_A": {"N": [1.88, 1.99]}, "guest_hirshfeld_moment_muB": 0.26, "guest_bader_charge_e": 0.82, "largest_move_of_a_sheet_atom_A": 0.6, "cell_moment_muB": {"r²SCAN+rVV10": 2.0, "HSE06+rVV10": 2.0, "rev-vdW-DF2": 2.0, "RPBE": 2.0}, "highest_filled_and_lowest_empty_level_from_the_upper_vacuum_eV": {"r²SCAN+rVV10": [-5.89, -5.38], "HSE06+rVV10": [-6.45, -5.25]}}, "top_of_the_path": {"height_A": -0.0, "nearest_neighbours_A": {"N": [1.91, 1.91]}, "guest_hirshfeld_moment_muB": 0.0, "guest_bader_charge_e": 0.84, "largest_move_of_a_sheet_atom_A": 0.53, "cell_moment_muB": {"r²SCAN+rVV10": 0.0, "HSE06+rVV10": 0.0, "rev-vdW-DF2": 4.0, "RPBE": 0.0}, "highest_filled_and_lowest_empty_level_from_the_upper_vacuum_eV": {"r²SCAN+rVV10": [-5.99, -5.45], "HSE06+rVV10": [-6.57, -5.24]}, "energy_of_bending_the_sheet_alone_eV": 1.11}, "path": {"about": "From above to below, in r²SCAN+rVV10. Energies count from the landing from above, and the images' include the smearing's entropy.", "steps": [{"minimum_eV": 0.0, "height_A": 0.02, "nearest_neighbours_A": {"N": [1.88, 1.99]}}, {"hop": "climbed", "top_eV": 0.01, "images_height_A": [0.02, -0.01, -0.0, 0.01, -0.01], "images_eV": [0.0, 0.01, 0.04, 0.01, 0.0], "images_cell_moment_muB": [2.0, 2.0, 2.0, 2.0, 2.0]}, {"minimum_eV": 0.0, "height_A": -0.02, "nearest_neighbours_A": {"N": [1.88, 1.99]}}], "crosses_this_far_from_the_axis_A": 0.8, "higher_paths_tops_eV": [0.05]}, "structures": {"about": "Cartesian positions in Å, from r²SCAN+rVV10, of the guest and of 24 of the sheet's atoms about its way.", "cell": [[14.996, 0.0, 0.0], [-7.498, 12.987, 0.0], [0.0, 0.0, 14.0]], "empty": ["B -2.51 2.80 0.00", "N -1.40 1.83 0.00", "B 1.17 -3.57 0.00", "N 2.45 -4.28 0.00", "N 0.89 -2.13 0.00", "N 2.29 0.29 0.00", "B 0.00 2.41 0.00", "N 1.40 1.83 0.00", "N 0.00 4.07 0.00", "B 3.66 -3.52 0.00", "B 2.09 -1.20 0.00", "N 3.52 -2.03 0.00", "B 3.68 0.77 0.00", "B 2.51 2.80 0.00", "N 3.78 2.18 0.00", "N -2.45 -4.28 0.00", "N -3.52 -2.03 0.00", "B -3.68 0.77 0.00", "N -2.29 0.29 0.00", "N -3.78 2.18 0.00", "B -1.17 -3.57 0.00", "N 0.00 -4.37 0.00", "B -2.09 -1.20 0.00", "N -0.89 -2.12 0.00"], "landing_from_above": ["Pd -0.20 -0.75 0.00", "B -2.49 2.87 -0.19", "N -1.24 2.26 -0.38", "B 1.23 -3.54 0.05", "N 2.48 -4.29 0.01", "N 1.26 -2.10 0.03", "N 2.56 0.01 -0.31", "B 0.02 2.82 -0.08", "N 1.28 2.20 0.21", "N 0.01 4.30 0.00", "B 3.74 -3.59 -0.04", "B 2.49 -1.41 -0.08", "N 3.75 -2.14 -0.08", "B 3.76 0.75 -0.11", "B 2.53 2.87 0.10", "N 3.78 2.18 0.03", "N -2.52 -4.34 0.12", "N -3.82 -2.20 0.07", "B -3.68 0.70 -0.05", "N -2.44 -0.05 -0.01", "N -3.73 2.15 -0.10", "B -1.26 -3.63 0.10", "N -0.01 -4.31 0.08", "B -2.59 -1.47 0.05", "N -1.38 -2.21 0.09"], "top_of_the_path": ["Pd 0.00 -0.78 0.00", "B -2.51 2.87 -0.13", "N -1.25 2.26 -0.28", "B 1.25 -3.60 -0.01", "N 2.50 -4.32 -0.02", "N 1.33 -2.16 -0.02", "N 2.46 -0.01 -0.04", "B 0.00 2.84 0.00", "N 1.25 2.26 0.28", "N 0.00 4.32 0.00", "B 3.76 -3.61 -0.02", "B 2.56 -1.43 -0.02", "N 3.79 -2.18 -0.02", "B 3.71 0.72 0.01", "B 2.51 2.87 0.14", "N 3.75 2.16 0.06", "N -2.50 -4.32 0.02", "N -3.79 -2.18 0.01", "B -3.71 0.72 -0.01", "N -2.46 -0.01 0.04", "N -3.75 2.16 -0.06", "B -1.25 -3.60 0.01", "N 0.00 -4.31 0.00", "B -2.56 -1.43 0.02", "N -1.33 -2.16 0.01"]}, "notes_on_the_results": {"doubts": ["The top is a crossing of two electronic states, and not a smooth saddle. Other functionals would put that crossing elsewhere, so their single points there are probably too low."]}, "run_times": ["relaxation with r²SCAN+rVV10 in our DFT code (2 atoms): 4 s on 8 vCPUs (AMD EPYC).", "starting structures, relaxed by the learned potential PET-MAD-S 1.6 (68 atoms): 63 s on 4 vCPUs (AMD EPYC).", "r²SCAN+rVV10 relaxations in our DFT code, with searches for lower electronic states, 22 runs (68 to 69 atoms): 26 to 448 s each on 16 vCPUs (AMD EPYC, Intel Xeon).", "a search for resting places and paths, by the learned potential PET-MAD-S 1.6 (69 atoms): 274 s on 8 vCPUs (AMD EPYC).", "r²SCAN+rVV10 climbing elastic band in our DFT code, with a search for lower electronic states at its top, 2 runs (69 atoms): 735 to 971 s each on 16 vCPUs (AMD EPYC).", "single points in our DFT code, with searches for lower electronic states, by r²SCAN+rVV10, rev-vdW-DF2, RPBE, 4 runs (1 to 69 atoms): 54 to 525 s each on 16 vCPUs (AMD EPYC).", "HSE06+rVV10 single point in our DFT code, started from r²SCAN+rVV10's, with searches for lower electronic states, 4 runs (1 to 69 atoms): 16 to 43 s each on one H200.", "single points in our DFT code, with searches for lower electronic states, by r²SCAN+rVV10 (68 atoms): 175 s on 16 vCPUs (AMD EPYC).", "r²SCAN+rVV10 relaxation of the solid metal in our DFT code (1 atoms): 19 s on 8 vCPUs (AMD EPYC)."]}